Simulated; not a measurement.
{"film": "CoSi", "face": "CoSi(100)", "precursor": "Co(iPr-dad)2", "co_reactants": ["SiH3Cl"], "abbreviations": {"iPr-dad": "1,4-diisopropyl-1,4-diazabutadiene, C8H16N2"}, "about": "A calculated cycle of thermal atomic layer deposition (ALD), in growth on one face of the film itself, so it says nothing of nucleation on another material. Its values are calculated, and use a measurement only where they say so. The precursor and the process may never have been tried, and volatility wasn't calculated. * marks an adsorbed species, (g) a gas and (s) a solid. Formulas show which atoms are joined, and no multiple bonds.", "caveat": "In rev-vdW-DF2's tests of this slab with Cl, CO and an adatom, a finer k-mesh than the energies' moved an energy of adsorption by up to 0.008 eV (0.5%), a wider cell (where the site was the same) by 0.005 eV (0.3%), and more held layers by 0.01 eV (0.7%), where the percentages are of those energies' mean size. The clean slab has no moment in rev-vdW-DF2, but r²SCAN+rVV10 has a magnetic state that is 20 meV an atom lower, which isn't used.", "series": ["Thermal ALD on CoSi(100) with SiH3Cl, in which the metal's precursor changes", "Thermal ALD on CoSi(100) from Co(iPr-dad)2, in which the co-reactant changes", "Thermal ALD from Co(iPr-dad)2 and SiH3Cl, in which the film or its face changes"], "conditions": "Co(iPr-dad)2 at 10 Pa for 2 s, then SiH3Cl at 100 Pa for 10 s, each followed by 5 s in vacuum.", "method": {"slab": "The slab was cut from the crystal at rev-vdW-DF2's lattice (a = 4.419 Å), and is 7.5 Å thick, with its lowest 50% of atoms held and Co and Si outermost. In rev-vdW-DF2 it had the lowest surface energy, by only 1 to 3%, of 29 endings of 6 low-index faces that aren't polar, each in its smallest cell, at chemical potentials midway between those of the film's equilibria with its two neighbouring solids.", "dft": "Plane-wave PAW DFT in our DFT code. Each adsorbed fragment and each step was calculated alone on a slab about 11 to 14 Å wide. Learned potentials proposed poses and paths, and rev-vdW-DF2 gave the structures and the adsorbates' harmonic vibrations. r²SCAN+rVV10, optB88-vdW and RPBE are single points on those. optB88-vdW is close kin to rev-vdW-DF2, so their agreement shows little. RPBE has no dispersion, and can leave a molecule unbound on those structures, which acts as a false barrier to its landing, so its kinetics means little for bulky precursors. r²SCAN+rVV10 would make this slab a magnet, so for states with a moment it ran without spin, and rev-vdW-DF2's change with spin was added. ", "network": "The steps were listed by rule: the loss of each ligand, the scissions of small fragments, chosen transfers of H and of ligands, and the ways to volatile products. A step outside that list may be faster. A metal complex or silane that any of our cycles doses is taken only in the pose in which it lands, even where a step makes it on the face. Some have a form that is lower by 0.2 to about 2 eV, so such a step can be far too slow. A larger ligand breaks down only by the one or two routes that a rough search with the learned potential PET-MAD found easiest, and takes H in one order. That choice matters: for one Ru precursor, adding other cycles' carbon fragments cut the growth 7 to 600 times, and the precursor's own deposition thousands of times.", "rates": "Harmonic transition-state theory, on the adsorbates' own modes less a saddle's lowest, with those under 50 cm⁻¹ raised to that, and ideal gases with their full entropy. There's no tunnelling, and equivalent paths count once. Diffusion and a molecule's landing in its adsorbed state are assumed to have no barrier. An atom joins or leaves a solid, with no barrier, as a bare adatom. On a flat face a lone one usually lies well above the solid, so the last ligand may leave more easily at a real step or island. A metal atom can also do so with one of the face's O, as at a kink, and in a further run with one halogen. Either can give etching, which may or may not be real. Where DFT's layers of a compound film's own elements, or of Al or Zn, gather into islands, atoms also pass straight between those and the solids, which can speed etching as well as growth, though a step's values are a lone adatom's. Other atoms first have to leave theirs.", "simulation": "Our own mean-field rate equations, with 15 sites a nm² and nothing fitted to measurements, ran from the clean face for up to 100 cycles. Residues can go on building up for thousands, so even a growth that isn't marked as still changing may later fall, or stop. By-products never return, one with a metal, Si or B but no C or H leaves no faster than its vapour pressure in that functional allows (where it isn't also a reactant, and the calculated solids and 100 Pa of O2 can make it up; RPBE's is often many powers of ten above the others', and can give false etching), and the face keeps its structure. In a cycle, residues stay on top and block the face, and a solid that their chemical potentials favour is only noted. The precursor was also run by itself, on the steps that all its cycles on this face share, and once more with its metal's carbides, nitrides, oxides and phosphides free to grow and one atomic layer of the film within reach. Any carbon of its own can also become graphite, with no barrier, in a third such run, and in no other. In those three its own O, and its N except on a nitride, are crowded as its other fragments are. No other solid has a surface of its own, so the model can miss the growth of an oxide that ends a real window. The cycles ended sooner only where they repeated exactly, or were very slow to integrate. Any others are marked as still changing if their deposit varied by over 5% plus 0.005 atoms a nm² in the last 30, unless they swing. A swing's mean can depend on the time steps. The metal and each calculated compound of the film's two elements can grow, with no barrier to nucleation or to mixing, though a bare metal atom reaches a compound only through its pure solid, and one atomic layer of the earlier film can react in each cycle, or in the whole of a reactant's run by itself. Many windows rest on that depth. Si or B that nothing takes up stays adsorbed, so its dose limits itself by assumption. Bare foreign adatoms that are under 1e-20 a site name no solid, unless the face also holds islands of them, or bare carbon chains.", "crowding": "A fragment's binding weakens as in DFT's layers of it, or of one with the same two or more atoms other than H, and steeply beyond the densest, which a small cell can make too sharp for a large ligand. Any other, and NH3, is raised by the layer's spreading pressure times its van der Waals footprint, and if it's volatile by at most its binding. Any attraction in DFT's layers is left out, unless single atoms gather into islands. A gas with a calculated vapour pressure counts as volatile above 1e-4 Pa, a sharp switch that can itself start or stop the growth. Only this cycle's own layers lend their curves, so another cycle on this face may crowd the same fragment differently. A molecule that may lie on top of the layer takes almost no room, so one that evaporates slowly can pile up past a layer. A metal complex's saddle is raised as its reactants are, and any other by the mean of its two sides. There are no hydrogen bonds between unlike species, so NH3 and H2O are hindered too much. In 5678 of our rev-vdW-DF2 calculations of a fragment or a saddle in a layer of another, made after this rule was chosen, the mean rise was 0.52 eV, and 0.80 eV by this rule, whose mean error was 0.50 eV (77% of the rises' mean size). 40% of those layers were of O, CO, Cl or F, and 75% on pure metals. A full layer can jam, since a step's products need their whole size in it, which can give a false lack of growth. Growth can be very sensitive to those sizes: making one residue 7% smaller cut one cycle's a hundredfold, and giving fragments that differ only in H their own sizes, in place of one, moved some onsets by over 200 K, in several functionals alike. The model also assumes that H crowds only H, that bare metal atoms crowd only each other, that a co-reactant's own O, N, halogen, Si, B, Al or Zn species crowd only each other (but for O beside a halide or oxide precursor), and that all the rest crowd each other. In DFT's layers those groups do crowd each other. The assumption stands in for a real layer's defects and for reactions on top of it, so the groups' amounts can add up to more than a real face holds. One further run has a single group. Where a layer was calculated in two cells, and its lone fragment binds more strongly in the wider one than in the narrower, that gain is left out, as is any smaller repulsion."}, "checks_against_measurements": ["This model missed our pass mark against published processes (70% of each outcome right, and temperatures within 50 K, better than guessing their median and 75% in order). So did an earlier version, whose cases guided its changes. It ran at its own doses, on flat faces, and is fitted to no case, but wasn't built blind to any. Growth counted, self-limited or not, at any temperature that the paper tried, unless one foreign solid stayed favoured. The figures are rev-vdW-DF2's. Its new cases are too few for a pass. Of 6 processes that grew the metal, it grew it in 3, but all of those are just old cases with one more dose. In 6 that grew an oxide or a nitride, it grew no metal, but nothing else either. For 7 precursors, its temperatures of decomposition were a mean 219 K from the published ones (42% of the absolute temperature; +162 K with its sign), or 120 K (23%; +40 K) if their carbon can become graphite, against 85 K for guessing their median. Many of the published ones are only upper bounds, and one is disputed. On the old cases, which are no test of the changes, it grew the metal in 19 of the 24 that did (RPBE in 4, and rev-vdW-DF2 in 2 if every adsorbate crowds every other), and wrongly in 3 of the 11 that didn't. It was off by 78 K (16%; +58 K) in 18 lowest reported temperatures of growth, against 47 K for guessing, and by 267 K (50%; +255 K) in 8 of decomposition, or 126 K (24%; +37 K) with graphite, against 86 K. Temperatures outside 50 to 650 °C count as those ends, and without graphite 9 of the 15 precursors didn't decompose below 650 °C. Most of the processes that grew the metal burn the ligands of Ru, Rh or Ir, and none confirms the model's growth from a chloride, or of a silicide or an aluminide.", "Against the tabulated enthalpies of 26 whole reactions of 12 precursors (halides, carbonyls and RuO₄), for each molecule of precursor, the mean absolute error was 1.57 eV (47% of the mean size) in rev-vdW-DF2, 1.59 (47%) in r²SCAN+rVV10, 1.94 (57%) in optB88-vdW and 1.76 (52%) in RPBE. Every one was too far uphill in every method, so the methods' spread doesn't show this error. VASP repeated three of them in all but RPBE, and was a further 0.05 to 0.36 eV uphill (2% to 13% of the error). In rev-vdW-DF2, 93 differences between them of over 0.3 eV (5.1 on average) were 15% off, and 95% had the right sign. So rev-vdW-DF2 missed our pass mark (0.5 eV and 15%). For 3 that burn two precursors' ligands, the mean absolute error was 5.53 eV (8.9% of the mean size) in rev-vdW-DF2, 4.46 (7.1%) in r²SCAN+rVV10, 5.67 (9.1%) in optB88-vdW and 4.88 (7.8%) in RPBE. So rev-vdW-DF2 missed our pass mark (the same).", "Against 15 barriers of small molecules on Ru, Rh, Ir and NiAl, derived from measurements (three are those of functionals that match molecular beams, one of them RPBE), the mean absolute error was 0.41 eV (46% of the mean size) in rev-vdW-DF2, 0.50 (55%) in r²SCAN+rVV10, 0.35 (39%) in optB88-vdW and 0.16 (18%) in RPBE. On average rev-vdW-DF2 put the 7 from the gas 0.56 eV (77%) too low, the 5 splittings on the surface 0.29 eV (31%) too low and the 3 recombinations 0.28 eV (22%) too high. In rev-vdW-DF2, 29 differences between them of over 0.2 eV (0.87 on average) were 58% off, and 86% had the right sign. So rev-vdW-DF2 missed our pass mark (0.2 eV and 25%, with differences under 50% off and 85% right in sign). RPBE met it. Trends between faces are barely tested. No measured case had a halogen, a precursor or a large ligand, or was on Mo or a silicide.", "Against 9 binding energies of H, O and small molecules on Ru, Rh and Ir, derived from measurements, the mean absolute error was 0.33 eV (29% of the mean size) in rev-vdW-DF2, 0.49 (43%) in r²SCAN+rVV10, 0.33 (29%) in optB88-vdW and 0.29 (25%) in RPBE. In rev-vdW-DF2, all of them were too strong. RPBE's error is mostly that of NH₃ and two alkanes, which it binds too weakly or not at all. In rev-vdW-DF2, 7 differences between them of over 0.2 eV (0.61 on average) were 25% off, and 100% had the right sign. So rev-vdW-DF2 missed our pass mark (0.2 eV and 25%, with differences under 50% off and 85% right in sign). Trends between faces are barely tested. No measured case had a halogen, a precursor or a large ligand, or was on Mo or a compound."], "this_network": {"fragments": 91, "steps": {"with a saddle": 126, "with an estimated top": 1, "dropped, since a fragment of theirs falls apart by itself": 1}, "layers": 18}, "how_steps_are_given": "Each functional's list is the reaction energy and the barrier (electronic, in eV), and log10 of the rate constant per second at 200, 300 and 400 °C. All are for the bare face, and count from reactants that lie apart, so crowding changes them. A rate is the constant times each reactant's coverage, and a landing's is for one site at its dose's pressure. The bonds and the prefactor are rev-vdW-DF2's, and the prefactor goes with the electronic barrier at 300 °C. The lists of fastest steps rank only scissions, chosen transfers and desorption, and not additions or most other reverse steps, which may be faster.", "cycle": {"simulation": "rev-vdW-DF2's at 400 °C", "outcome": "no growth of CoSi, with solid SiC favoured", "route": "A closed route for one unit of film, which doesn't run at any useful rate. It's pieced together from the commonest steps in any of that simulation's cycles, with a preference for taking up a co-reactant and for ordinary by-products.", "net": {"reaction": "Co(iPr-dad)2(g) + 3/2 SiH3Cl(g) → CoSi(s) + 2 CH3CH(CH3)NCCHNC(CH3)CH3(g) + 1/2 SiHCl3(g) + 4 H2(g)", "electronic energy, and free energy at 200, 300 and 400 °C with each gas at 1 bar, in eV": {"rev-vdW-DF2": [2.2, -1.22, -1.82, -2.41], "r²SCAN+rVV10": [3.04, -0.38, -0.97, -1.57], "optB88-vdW": [2.59, -0.83, -1.42, -2.02], "RPBE": [1.28, -2.14, -2.73, -3.33]}, "agreement": "The functionals agree on the sign at 300 °C, where they differ by up to 1.76 eV, or 101% of its mean size.", "by_other_methods": {"about": "Enthalpy at 298 K, partly from measurement. The gases and the solid's free atoms are in each method, in Gaussians, with rev-vdW-DF2's vibrations. The atoms condense by their elements' measured enthalpies of sublimation (CRC Handbook, 2000), and a compound forms from its elements in rev-vdW-DF2. It has no spin–orbit coupling, whose lowering of a heavy atom would put deposition further downhill. No rate or simulation uses it. Against the tabulated enthalpies of 12 reductions of gaseous halides and oxides by H₂, the mean absolute error was 0.46 eV (20% of the mean size) in ωB97M-V, 0.55 (23%) in ωB97M(2) and 0.35 (15%) in CCSD(T). So ωB97M-V missed our pass mark (0.5 eV and 15%). On the 26 reactions by which the slabs' methods were checked, the mean absolute error was 0.72 eV (21% of the mean size) in ωB97M-V, 0.85 (25%) in ωB97M(2) and 0.32 (9.4%) in CCSD(T). On the 3 that burn ligands, the mean absolute error was 1.68 eV (2.7% of the mean size) in ωB97M-V, 1.68 (2.7%) in ωB97M(2) and 0.32 (2.1%) in CCSD(T) (on the 1 that gave a value). No scored case had Rh or Ir. The double hybrid ωB97M(2) can break down on Ni and Co complexes: it gives 4.0 eV for Ni(CO)4 → Ni + 4 CO, over twice CCSD(T)'s 1.9. No scored case had Co.", "enthalpy_at_25_°C_eV": {"ωB97M-V": 2.1, "ωB97M(2)": 2.41}}}, "doses": [{"dose": "Co(iPr-dad)2", "sum": "Co(iPr-dad)2(g) + Si* → CoSi(s) + 2 CH3CH(CH3)NCCHNC(CH3)CH3(g) + 2 H2(g)", "steps": [{"step": "Co(iPr-dad)2(g) → Co(iPr-dad)2*", "rev-vdW-DF2": [-2.17, 0.0, 3.6, 3.6, 3.6], "r²SCAN+rVV10": [-2.12, 0.0, 3.6, 3.6, 3.6], "optB88-vdW": [-2.29, 0.0, 3.6, 3.6, 3.6], "RPBE": [0.75, 0.75, -14.5, -13.0, -11.9]}, {"step": "Co(iPr-dad)2* → Co(iPr-dad)* + iPr-dad*", "note": "Its top is the highest of several saddles.", "rev-vdW-DF2": [-2.52, 0.0, 13.0, 13.1, 13.1], "r²SCAN+rVV10": [-2.57, 0.0, 13.0, 13.1, 13.1], "optB88-vdW": [-2.24, 0.0, 13.0, 13.1, 13.1], "RPBE": [-2.08, 0.07, 12.7, 12.8, 12.9], "bonds_at_the_saddle": "Co–N 2.72 Å", "log10_prefactor": 13.1}, {"step": "Co(iPr-dad)* → Co(CH3CH(CH3)NCHCNCH(CH3)CH3)* + H*", "rev-vdW-DF2": [-0.04, 0.68, 8.5, 9.5, 10.2], "r²SCAN+rVV10": [-0.21, 0.62, 9.1, 10.0, 10.6], "optB88-vdW": [0.11, 0.73, 7.9, 9.0, 9.8], "RPBE": [0.23, 0.36, 11.7, 12.0, 12.2], "bonds_at_the_saddle": "C–H 1.60 Å", "log10_prefactor": 15.5}, {"step": "Co(CH3CH(CH3)NCHCNCH(CH3)CH3)* → Co* + CH3CH(CH3)NCHCNCH(CH3)CH3*", "rev-vdW-DF2": [0.6, 1.19, 0.8, 3.0, 4.6], "r²SCAN+rVV10": [0.74, -1.9, 0.8, 2.7], "optB88-vdW": [0.55, 1.09, 1.9, 3.9, 5.4], "RPBE": [0.45, 0.92, 3.7, 5.4, 6.6], "bonds_at_the_saddle": "Co–C 3.60 Å", "log10_prefactor": 13.5}, {"step": "iPr-dad* → CH3CH(CH3)NCHCNCH(CH3)CH3* + H*", "rev-vdW-DF2": [-0.22, 0.49, 9.8, 10.5, 11.0], "r²SCAN+rVV10": [-0.3, 0.52, 9.4, 10.2, 10.7], "optB88-vdW": [-0.2, 0.52, 9.5, 10.2, 10.7], "RPBE": [-0.13, 0.59, 8.7, 9.6, 10.2], "bonds_at_the_saddle": "C–H 1.48 Å", "log10_prefactor": 14.8}, {"step": "CH3CH(CH3)NCHCNCH(CH3)CH3* → CH3CH(CH3)NCCHNC(CH3)CH3* + H*", "times": "2", "rev-vdW-DF2": [0.49, 0.86, 4.4, 5.8, 6.8], "r²SCAN+rVV10": [0.51, 0.88, 4.2, 5.6, 6.6], "optB88-vdW": [0.55, 0.94, 3.6, 5.1, 6.2], "RPBE": [0.67, 1.05, 2.4, 4.1, 5.4], "bonds_at_the_saddle": "C–H 1.72 Å", "log10_prefactor": 13.3}, {"step": "CH3CH(CH3)NCCHNC(CH3)CH3* → CH3CH(CH3)NCCHNC(CH3)CH3(g)", "times": "2", "rev-vdW-DF2": [3.63, 3.63, -16.4, -9.8, -5.2], "r²SCAN+rVV10": [4.07, 4.07, -21.1, -13.6, -8.4], "optB88-vdW": [3.55, 3.55, -15.5, -9.0, -4.5], "RPBE": [1.18, 1.18, 9.7, 11.8, 13.1], "log10_prefactor": 22.1}, {"step": "2 H* → H2*", "times": "2", "rev-vdW-DF2": [-0.21, 0.22, 11.6, 12.0, 12.3], "r²SCAN+rVV10": [-0.26, 0.16, 12.2, 12.5, 12.7], "optB88-vdW": [-0.2, 0.26, 11.1, 11.6, 11.9], "RPBE": [-0.21, 0.26, 11.1, 11.6, 11.9], "bonds_at_the_saddle": "H–H 1.97 Å", "log10_prefactor": 13.9}, {"step": "H2* → H2(g)", "times": "2", "rev-vdW-DF2": [0.66, 0.66, 8.5, 9.6, 10.3], "r²SCAN+rVV10": [0.83, 0.83, 6.6, 8.0, 9.0], "optB88-vdW": [0.59, 0.59, 9.2, 10.2, 10.8], "RPBE": [0.44, 0.44, 10.8, 11.5, 11.9], "log10_prefactor": 15.3}, {"step": "Co* → Co(s)", "note": "r²SCAN+rVV10's energy is left out, since the adatom's borrowed change with spin wouldn't cancel against the solid's own. That functional's simulation still uses it.", "reaction_energy_eV": {"rev-vdW-DF2": -1.12, "optB88-vdW": -1.08, "RPBE": -0.96}}, {"step": "3 Co(s) + Si* → Co3Si(s)", "times": "1/3", "reaction_energy_eV": {"rev-vdW-DF2": -0.99, "r²SCAN+rVV10": -0.61, "optB88-vdW": -0.88, "RPBE": -0.83}}, {"step": "1/2 Co3Si(s) + Si* → 3/2 CoSi(s)", "times": "2/3", "reaction_energy_eV": {"rev-vdW-DF2": -1.14, "r²SCAN+rVV10": -1.1, "optB88-vdW": -1.06, "RPBE": -1.16}}]}, {"dose": "SiH3Cl", "sum": "3/2 SiH3Cl(g) → 1/2 SiHCl3(g) + 2 H2(g) + Si*", "steps": [{"step": "SiH3Cl(g) → SiH3Cl*", "times": "3/2", "rev-vdW-DF2": [-1.57, 0.0, 5.0, 5.0, 4.9], "r²SCAN+rVV10": [-1.78, 0.0, 5.0, 5.0, 4.9], "optB88-vdW": [-1.49, 0.0, 5.0, 5.0, 4.9], "RPBE": [-0.74, 0.0, 5.0, 5.0, 4.9]}, {"step": "SiH3Cl* → SiH2Cl* + H*, with no saddle by assumption", "times": "3/2", "note": "Many starts of SiH3Cl* fell apart as they relaxed on the learned potential PET-MAD, so the simulation lets it split and rejoin with no saddle, beside any path that has one. DFT didn't test that.", "reaction_energy_eV": {"rev-vdW-DF2": -0.18, "r²SCAN+rVV10": -0.25, "optB88-vdW": -0.03, "RPBE": -0.08}}, {"step": "SiH2Cl* → SiHCl* + H*", "times": "3/2", "rev-vdW-DF2": [0.26, 0.26, 10.8, 11.3, 11.7], "r²SCAN+rVV10": [0.28, 0.28, 10.5, 11.1, 11.5], "optB88-vdW": [0.25, 0.25, 10.8, 11.4, 11.7], "RPBE": [0.22, 0.22, 11.2, 11.6, 12.0], "bonds_at_the_saddle": "Si–H 2.37 Å", "log10_prefactor": 13.6}, {"step": "SiHCl* → SiCl* + H*", "times": "3/2", "rev-vdW-DF2": [0.07, 0.26, 10.9, 11.3, 11.6], "r²SCAN+rVV10": [0.17, 0.22, 11.2, 11.6, 11.9], "optB88-vdW": [0.08, 0.28, 10.7, 11.2, 11.5], "RPBE": [0.1, 0.15, 12.0, 12.3, 12.5], "bonds_at_the_saddle": "Si–H 2.40 Å", "log10_prefactor": 13.6}, {"step": "SiCl* → Cl* + Si*", "rev-vdW-DF2": [0.03, 0.09, 11.6, 11.8, 11.9], "r²SCAN+rVV10": [-0.03, 0.1, 11.5, 11.7, 11.8], "optB88-vdW": [0.04, 0.09, 11.7, 11.8, 11.9], "RPBE": [-0.03, 0.09, 11.7, 11.8, 11.9], "bonds_at_the_saddle": "Si–Cl 3.07 Å", "log10_prefactor": 12.6}, {"step": "SiCl* + Cl* → SiCl2*", "times": "1/2", "rev-vdW-DF2": [0.06, 0.29, 9.2, 9.8, 10.2], "r²SCAN+rVV10": [-0.01, 0.22, 10.1, 10.5, 10.8], "optB88-vdW": [0.06, 0.28, 9.3, 9.9, 10.2], "RPBE": [0.01, 0.2, 10.2, 10.6, 10.9], "bonds_at_the_saddle": "Cl–Si 3.58 Å", "log10_prefactor": 12.4}, {"step": "SiCl2* + Cl* → SiCl3*", "times": "1/2", "rev-vdW-DF2": [-0.05, 0.07, 12.1, 12.2, 12.3], "r²SCAN+rVV10": [0.08, 0.17, 11.0, 11.3, 11.5], "optB88-vdW": [-0.19, 0.0, 13.0, 13.1, 13.1], "RPBE": [-0.22, 0.0, 13.0, 13.1, 13.1], "bonds_at_the_saddle": "Cl–Si 2.69 Å", "log10_prefactor": 12.8}, {"step": "SiCl3* + H* → SiHCl3*", "times": "1/2", "note": "In DFT further bonds parted beyond its top.", "rev-vdW-DF2": [7.7, 8.7, 9.3], "r²SCAN+rVV10": [0.49, 0.49, 7.4, 8.4, 9.2], "optB88-vdW": [0.45, 0.6, 6.5, 7.6, 8.4], "RPBE": [0.65, 0.68, 5.5, 6.8, 7.7], "bonds_at_the_saddle": "Si–H 2.49 Å", "log10_prefactor": 12.8}, {"step": "SiHCl3* → SiHCl3(g)", "times": "1/2", "rev-vdW-DF2": [4.6, 6.6, 8.0], "r²SCAN+rVV10": [1.27, 1.27, 3.8, 6.0, 7.5], "optB88-vdW": [1.19, 1.19, 4.6, 6.6, 8.0], "RPBE": [-0.01, 0.0, 13.0, 13.1, 13.1], "log10_prefactor": 17.1}, {"step": "2 H* → H2*", "times": "2", "values": "as above"}, {"step": "H2* → H2(g)", "times": "2", "values": "as above"}]}]}, "competing_reactions": {"fastest_steps_of_each_reactant_and_ligand": {"Co(iPr-dad)2*": [{"step": "Co(iPr-dad)2* → Co(iPr-dad)* + iPr-dad*", "values": "as above"}, {"step": "Co(iPr-dad)2* → Co(CH3CH(CH3)NCHCNCH(CH3)CH3)(iPr-dad)* + H*", "rev-vdW-DF2": [-2.06, 0.82, 7.6, 8.9, 9.9], "r²SCAN+rVV10": [-2.1, 0.99, 5.7, 7.4, 8.6], "optB88-vdW": [-1.91, 0.85, 7.3, 8.6, 9.6], "RPBE": [-1.4, 0.31, 13.0, 13.1, 13.1], "bonds_at_the_saddle": "C–H 1.79 Å", "log10_prefactor": 16.1}, {"step": "Co(iPr-dad)2* → Co(iPr-dad)2(g)", "rev-vdW-DF2": [2.17, 2.17, 0.0, 4.0, 6.7], "r²SCAN+rVV10": [2.12, 2.12, 0.5, 4.4, 7.1], "optB88-vdW": [2.29, 2.29, -1.3, 2.9, 5.8], "RPBE": [-0.75, 0.0, 13.0, 13.1, 13.1], "log10_prefactor": 23.0}], "SiH3Cl*": [{"step": "SiH3Cl* → SiH2Cl* + H*, with no saddle by assumption", "values": "as above"}, {"step": "SiH3Cl* → SiH2Cl* + H*", "rev-vdW-DF2": [-0.18, 0.35, 10.3, 10.8, 11.2], "r²SCAN+rVV10": [-0.25, 0.38, 9.9, 10.5, 11.0], "optB88-vdW": [-0.03, 0.37, 10.0, 10.6, 11.0], "RPBE": [-0.08, 0.35, 10.2, 10.8, 11.2], "bonds_at_the_saddle": "Si–H 2.68 Å", "log10_prefactor": 13.9}, {"step": "SiH3Cl* → SiH3* + Cl*", "rev-vdW-DF2": [-0.06, 0.4, 8.7, 9.4, 9.9], "r²SCAN+rVV10": [-0.15, 0.44, 8.2, 9.1, 9.6], "optB88-vdW": [0.04, 0.38, 8.8, 9.6, 10.0], "RPBE": [-0.04, 0.38, 8.8, 9.6, 10.1], "bonds_at_the_saddle": "Si–Cl 2.86 Å", "log10_prefactor": 12.9}, {"step": "SiH3Cl* → SiH3Cl(g)", "rev-vdW-DF2": [1.57, 1.57, 0.5, 3.3, 5.2], "r²SCAN+rVV10": [1.78, 1.78, -1.8, 1.4, 3.6], "optB88-vdW": [1.49, 1.49, 1.3, 3.9, 5.7], "RPBE": [0.74, 0.74, 9.3, 10.6, 11.4], "log10_prefactor": 17.0}], "iPr-dad*": [{"step": "iPr-dad* → CH3CH(CH3)NCHCNCH(CH3)CH3* + H*", "values": "as above"}, {"step": "iPr-dad* → iPr-dad(g)", "rev-vdW-DF2": [2.8, 2.8, -9.3, -4.2, -0.6], "r²SCAN+rVV10": [3.16, 3.16, -13.2, -7.4, -3.4], "optB88-vdW": [2.74, 2.74, -8.7, -3.7, -0.2], "RPBE": [0.53, 0.53, 13.0, 13.1, 13.1], "log10_prefactor": 20.4}]}, "the_precursor_alone": {"about": "One dose and purge of the precursor on the clean face at 400 °C, in rev-vdW-DF2's simulation.", "gases_given_off_less_taken_up_per_nm2": {"H2(g)": 16, "HCN(g)": 5.3, "Co(iPr-dad)2(g)": -1.3, "CH3CH(CH3)NCCHNC(CH3)CH3(g)": 0.043, "iPr-dad(g)": 0.0052}, "left_on_each_nm2": {"CHCC*": 5.2, "C2*": 0.15}, "one_of_its_routes": "CoSi(s) + Co(iPr-dad)2(g) → Co2Si(s) + 4 HCN(g) + 4 CHCC* + 12 H2(g)", "steps": [{"step": "Co(iPr-dad)2(g) → Co(iPr-dad)2*", "values": "as above"}, {"step": "Co(iPr-dad)2* → Co(iPr-dad)* + iPr-dad*", "values": "as above"}, {"step": "Co(iPr-dad)* → Co(CH3CH(CH3)NCHCNCH(CH3)CH3)* + H*", "values": "as above"}, {"step": "Co(CH3CH(CH3)NCHCNCH(CH3)CH3)* → Co* + CH3CH(CH3)NCHCNCH(CH3)CH3*", "values": "as above"}, {"step": "iPr-dad* → CH3CH(CH3)NCHCNCH(CH3)CH3* + H*", "values": "as above"}, {"step": "CH3CH(CH3)NCHCNCH(CH3)CH3* → CH3CH(CH3)NCCHNC(CH3)CH3* + H*", "times": "2", "values": "as above"}, {"step": "CH3CH(CH3)NCCHNC(CH3)CH3* → CH3CH(CH3)NCCHN* + CH3CCH3*", "times": "2", "rev-vdW-DF2": [0.17, 1.3, 0.8, 3.1, 4.8], "r²SCAN+rVV10": [-0.01, 1.5, -1.4, 1.3, 3.2], "optB88-vdW": [0.18, 1.11, 2.8, 4.8, 6.2], "RPBE": [0.09, 0.84, 5.6, 7.1, 8.2], "bonds_at_the_saddle": "C–N 2.13 Å", "log10_prefactor": 14.5}, {"step": "CH3CH(CH3)NCCHN* → CH3C(CH3)NCCHN* + H*", "times": "2", "rev-vdW-DF2": [0.51, 1.0, 3.2, 4.9, 6.0], "r²SCAN+rVV10": [0.49, 0.98, 3.5, 5.1, 6.2], "optB88-vdW": [0.61, 1.13, 1.9, 3.7, 5.1], "RPBE": [0.68, 3.2, 4.6], "bonds_at_the_saddle": "C–H 1.68 Å", "log10_prefactor": 13.7}, {"step": "CH3C(CH3)NCCHN* → CH3C(CH2)NCCHN* + H*", "times": "2", "rev-vdW-DF2": [0.11, 0.58, 7.4, 8.3, 8.9], "r²SCAN+rVV10": [0.13, 0.58, 7.3, 8.3, 8.9], "optB88-vdW": [0.13, 0.64, 6.8, 7.8, 8.5], "RPBE": [0.29, 0.78, 5.3, 6.5, 7.5], "bonds_at_the_saddle": "C–H 1.72 Å", "log10_prefactor": 13.4}, {"step": "CH3C(CH2)NCCHN* → CH3C(CH)NCCHN* + H*", "times": "2", "rev-vdW-DF2": [0.54, 0.75, 7.2, 8.4, 9.3], "r²SCAN+rVV10": [0.6, 0.78, 6.9, 8.2, 9.1], "optB88-vdW": [0.51, 0.77, 7.0, 8.2, 9.1], "RPBE": [0.44, 0.64, 8.4, 9.4, 10.1], "bonds_at_the_saddle": "C–H 1.70 Å", "log10_prefactor": 15.0}, {"step": "CH3C(CH)NCCHN* → CH3C(CH)NC* + HCN*", "times": "2", "rev-vdW-DF2": [0.26, 1.15, 1.9, 4.0, 5.5], "r²SCAN+rVV10": [0.21, 1.18, 1.6, 3.7, 5.2], "optB88-vdW": [0.19, 1.4, 3.5, 5.1], "RPBE": [-0.03, 1.08, 2.7, 4.6, 5.9], "bonds_at_the_saddle": "C–C 1.96 Å", "log10_prefactor": 14.1}, {"step": "CH3C(CH)NC* → CH3CCH* + CN*", "times": "2", "rev-vdW-DF2": [0.43, 0.98, 3.0, 4.7, 5.9], "r²SCAN+rVV10": [0.37, 0.94, 3.5, 5.1, 6.3], "optB88-vdW": [0.39, 1.09, 1.8, 3.7, 5.1], "RPBE": [0.35, 1.3, -0.4, 1.9, 3.5], "bonds_at_the_saddle": "N–C 2.06 Å", "log10_prefactor": 13.3}, {"step": "CH3CCH3* → CH3CCH2* + H*", "times": "2", "rev-vdW-DF2": [-0.13, 0.25, 11.3, 11.7, 12.0], "r²SCAN+rVV10": [-0.08, 0.27, 11.1, 11.5, 11.8], "optB88-vdW": [-0.14, 0.27, 11.1, 11.5, 11.8], "RPBE": [-0.11, 0.28, 11.0, 11.4, 11.7], "bonds_at_the_saddle": "C–H 1.75 Å", "log10_prefactor": 13.9}, {"step": "CH3CCH2* → CH3CCH* + H*", "times": "2", "rev-vdW-DF2": [0.71, 1.1, 2.7, 4.5, 5.8], "r²SCAN+rVV10": [0.73, 1.13, 2.4, 4.3, 5.6], "optB88-vdW": [0.72, 1.23, 3.3, 4.8], "RPBE": [0.71, 1.24, 3.3, 4.7], "bonds_at_the_saddle": "C–H 1.61 Å", "log10_prefactor": 14.2}, {"step": "CH3CCH* → CH3CC* + H*", "times": "4", "rev-vdW-DF2": [0.78, 6.2, 7.4, 8.3], "r²SCAN+rVV10": [0.4, 0.72, 6.9, 8.0, 8.8], "optB88-vdW": [0.89, 4.9, 6.4, 7.4], "RPBE": [0.34, 1.07, 3.1, 4.9, 6.1], "bonds_at_the_saddle": "C–H 1.78 Å", "log10_prefactor": 14.3}, {"step": "CH3CC* → CH2CC* + H*", "times": "4", "rev-vdW-DF2": [0.53, 0.91, 4.0, 5.5, 6.5], "r²SCAN+rVV10": [0.43, 0.82, 5.0, 6.3, 7.2], "optB88-vdW": [0.71, 1.14, 1.7, 3.5, 4.8], "RPBE": [0.86, 1.29, 0.0, 2.2, 3.7], "bonds_at_the_saddle": "C–H 1.76 Å", "log10_prefactor": 13.5}, {"step": "CH2CC* → CHCC* + H*", "times": "4", "rev-vdW-DF2": [0.18, 0.79, 5.1, 6.4, 7.3], "r²SCAN+rVV10": [0.23, 0.87, 4.2, 5.6, 6.7], "optB88-vdW": [0.18, 0.85, 4.5, 5.8, 6.8], "RPBE": [0.35, 0.99, 2.9, 4.6, 5.8], "bonds_at_the_saddle": "C–H 1.51 Å", "log10_prefactor": 13.3}, {"step": "CN* + H* → HCN*", "times": "2", "rev-vdW-DF2": [-0.12, 0.51, 7.9, 8.8, 9.5], "r²SCAN+rVV10": [-0.09, 0.52, 7.8, 8.8, 9.5], "optB88-vdW": [-0.11, 0.56, 7.3, 8.4, 9.1], "RPBE": [-0.09, 0.56, 7.3, 8.4, 9.1], "bonds_at_the_saddle": "C–H 1.51 Å", "log10_prefactor": 13.3}, {"step": "HCN* → HCN(g)", "times": "4", "rev-vdW-DF2": [1.27, 1.27, 3.6, 5.8, 7.4], "r²SCAN+rVV10": [1.48, 1.48, 1.3, 4.0, 5.8], "optB88-vdW": [1.21, 1.21, 4.3, 6.4, 7.8], "RPBE": [0.67, 0.67, 10.0, 11.1, 11.9], "log10_prefactor": 17.0}, {"step": "2 H* → H2*", "times": "12", "values": "as above"}, {"step": "H2* → H2(g)", "times": "12", "values": "as above"}, {"step": "Co* → Co(s)", "values": "as above"}, {"step": "2 CoSi(s) → Co2Si(s) + Si*", "reaction_energy_eV": {"rev-vdW-DF2": 0.94, "r²SCAN+rVV10": 0.9, "optB88-vdW": 0.84, "RPBE": 0.96}}, {"step": "Co(s) + Si* → CoSi(s)", "reaction_energy_eV": {"rev-vdW-DF2": -1.09, "r²SCAN+rVV10": -0.94, "optB88-vdW": -1.0, "RPBE": -1.05}}]}, "by_thermodynamics": {"about": "Each reactant's most favourable overall reaction by itself or with the film, whatever its rate, among the calculated solids and this network's gases, by rev-vdW-DF2's free energy at 300 °C.", "Co(iPr-dad)2": {"reaction": "7 CoSi(s) + Co(iPr-dad)2(g) → 4 Co2Si(s) + Si3N4(s) + 8 C(s) + 8 CH4(g)", "electronic energy, and free energy at 200, 300 and 400 °C with each gas at 1 bar, in eV": {"rev-vdW-DF2": [-10.19, -14.91, -15.75, -16.57], "r²SCAN+rVV10": [-11.01, -15.74, -16.58, -17.4], "optB88-vdW": [-11.07, -15.79, -16.63, -17.46], "RPBE": [-9.34, -14.06, -14.9, -15.73]}, "agreement": "The functionals agree on the sign at 300 °C, where they differ by up to 1.73 eV, or 11% of its mean size."}, "SiH3Cl": {"reaction": "3/4 CoSi(s) + SiH3Cl(g) → 3/4 CoSi2(s) + 1/4 SiCl4(g) + 3/2 H2(g)", "electronic energy, and free energy at 200, 300 and 400 °C with each gas at 1 bar, in eV": {"rev-vdW-DF2": [-0.33, -0.67, -0.73, -0.79], "r²SCAN+rVV10": [-0.36, -0.69, -0.75, -0.82], "optB88-vdW": [-0.27, -0.6, -0.66, -0.72], "RPBE": [-0.12, -0.45, -0.51, -0.57]}, "agreement": "The functionals agree on the sign at 300 °C, where they differ by up to 0.24 eV, or 36% of its mean size."}}, "decomposition_in_the_gas": {"method": "Single points in Gaussian bases in our DFT code, on PBE0-D3(BJ) structures, for the single steps that a search with the learned potential OrbMol-v2 found likeliest. Saddles have transition-state theory's rates, and bonds that break without one a ceiling, from rejoining at every collision. The rates are for 10 Pa of the vapour in 100 Pa of N2, and are forward ones alone, so less is lost where the products rejoin. Surfaces, chains and routes of several steps aren't counted, and can be far faster. Against 5 measured rates of silanes' and aluminium alkyls' eliminations at high pressure, the rates were off by a mean factor of 18.1 in ωB97M-V, 19.8 in PBE0-D3(BJ) and 86.0 in r²SCAN-D4. As free-energy barriers, in ωB97M-V, 8 differences between them of over 0.2 eV (0.68 on average) were 29% off, and 100% had the right sign. So ωB97M-V missed our pass mark (tenfold, with differences under 50% off and 85% right in sign). No transition metal's rate was checked, nor the slowing at low pressure. These rates aren't in the simulation.", "Co(iPr-dad)2": {"fastest_at_400_°C": "Co(iPr-dad)2 → Co(CH3CH(CH3)NCHCHNCHCH3)(iPr-dad) + CH3", "doubts": ["The total lacks Co(iPr-dad)2 → Co(CH3CH(CH3)NCHCHNH)(iPr-dad) + CH3CHCH2, which has no rate but may be faster."], "log10 of a ceiling on the calculated channels' forward rate per second at 200, 300 and 400 °C": {"ωB97M-V": [-4.6, -0.4, 2.6], "PBE0-D3(BJ)": [-3.8, 0.3, 3.2], "r²SCAN-D4": [-2.3, 1.6, 4.3], "ωB97M(2)": [-4.8, -0.5, 2.5]}}, "SiH3Cl": {"fastest_at_400_°C": "SiH3Cl → SiHCl + H2", "log10 of the calculated channels' forward rate per second at 200, 300 and 400 °C": {"ωB97M-V": [-16.1, -11.2, -7.7], "PBE0-D3(BJ)": [-14.9, -10.2, -6.9], "r²SCAN-D4": [-14.4, -9.8, -6.6], "ωB97M(2)": [-17.2, -12.1, -8.5], "CCSD(T)": [-16.5, -11.5, -8.0]}}}}, "simulated_growth": {"about": "Simulated every 25 °C. Growth is the metal's atoms a nm² in the last cycle, and counts from 0.15. It's unlimited, as in chemical vapour deposition, if it's over 30 or if a dose of the precursor by itself still deposits over a quarter as much after 200 to 1,900 s of it, on the shared steps, which lack any traps or routes that this cycle's add. That deposit may then still be changing, by tenfold or more. What one reactant deposits otherwise is named at about that share, and etching is a net loss of the metal. Such rates assume an endless supply of gas. Self-limited growth needn't be saturated, since the cycle may clear the residues that stop a reactant by itself. A window is where growth is self-limited, the metal's share of the deposit is within 9 at.% of the film's, the precursor doesn't go on depositing with its residues, and no foreign solid is named. One is named only if it's favoured at the end of every dose (in unlimited growth, of the precursor's), among the elements and the incomplete set of compounds, nearly all binary, that were calculated. The face also has to hold over one atom a nm² of each of its foreign elements, even if only in whole ligands, so a solid may be favoured within a window too. Of several, the one that gains most for each of its atoms is named, though another may be more stable. Where the cycles swing, and no solid passes that test in all of them, one that passes it in over half of them is named. Wherever growth passed those tests as self-limited, up to five cycles were also run with the precursor's dose 100 times as long, and likewise with that of any co-reactant with Al or Zn. The precursor's part of a deposit is its metal, and that co-reactant's is all the rest. Unless that part was then under 4.5 atoms a nm², or under 7.5 times the usual growth, whole runs followed with the dose 10 and 100 times as long, and one that swings gives its mean. A rise from one length to the next is steep if each usual dose's length adds over 0.15 atoms a nm², and over a quarter of the usual growth. Growth doesn't count as self-limited where that part passes 45 atoms a nm² (80 for the precursor on a metal, with a co-reactant of Si or B, or with one of Al or Zn where the precursor alone deposits under 0.15) with or after a steep rise, even if it then levels off. Where the hundredfold dose gave under 45, but over 13.5 and over 22.5 times the usual growth, a dose 1,000 times as long was run too, which counts only if its own rise is steep. All those runs start from the clean face, which a longer dose can poison sooner, so a rise can be missed. The amounts are given up to 400 °C, and not for the further runs. All four functionals put every checked deposition from a halide, a carbonyl or RuO4 too far uphill, by about half of its enthalpy's mean size, so a lack of growth, or etching, may be false even where they agree.", "doubt": "At 525 °C in optB88-vdW the deposit rises in step with the precursor's dose, though the precursor alone deposits almost nothing. That run has only the shared steps, and may crowd the precursor's own O, N or Si differently, so either result may be false. The precursor's carbon has no sink in the model's main runs, so any that stays shuts the face, and limits the growth by assumption. A lack of deposition by the precursor alone, or a window's upper end, is therefore no sign that it's stable. In the other limit, if its carbon can also become graphite with no barrier, which may be too easy, the precursor alone first goes on depositing at 275 °C in rev-vdW-DF2. Only bare C atoms and chains become graphite, so any other fragments can jam the face, and delay that by over 100 K. Growth counts as self-limited at 575 to 600 °C in optB88-vdW, but may not be saturated, since at up to 100 K less the deposit rises steeply with a longer dose.", "rev-vdW-DF2": {"outcomes": {"50 to 100 °C": "no growth of CoSi, with solid Si3N4 favoured", "125 °C": "no growth of CoSi, with solid C favoured", "150 to 650 °C": "no growth of CoSi, with solid SiC favoured"}, "°C": [100, 150, 200, 250, 300, 350, 400], "Co in a cycle": [0.0084, 0, 0, 0, 0, 0, 0], "Si in a cycle": [0, 0, 0, 0.0062, 0.006, 0, 0], "Co from the precursor alone, with no sink for its carbon": [0.021, 0.016, 0, 0, 0, 0, 0], "Co from the precursor alone, if its residues can form solids, and its carbon graphite, with no barrier": [0.021, 0.016, 0.0053, 0.01, 0.84, 1.7, 8.8], "still_changing_in_the_last_cycle": "575 °C", "C left in broken ligands by its first dose": [14, 14, 15, 16, 16, 16, 16], "at_400_°C_where_the_cycles_give_no_growth": {"left_on_each_nm2": {"Si*": 16, "CHCC*": 4.6, "C2*": 0.96}, "most_limiting_step": "C2H2* → C2H2(g), in the dose and purge of SiH3Cl. Its barrier on the bare face is 2.07 eV. Made ten times faster both ways, it raises the growth a few cycles later from 6.3e-05 to 0.00017, the most of 21 tried that pile up no residue. Over the last 20 of 200 more cycles the mean growth is 0.0052 with that haste, and 9.1e-05 without."}}, "r²SCAN+rVV10": {"outcomes": {"50 to 250 °C": "no growth of CoSi, with solid Si3N4 favoured", "275 to 650 °C": "no growth of CoSi, with solid SiC favoured"}, "°C": [100, 150, 200, 250, 300, 350, 400], "Co in a cycle": [0, 0, 0, 0, 0, 0, 0], "Si in a cycle": [0, 0, 0, 0, 0, 0, 0], "Co from the precursor alone, with no sink for its carbon": [0, 0, 0.01, 0, 0, 0, 0], "Co from the precursor alone, if its residues can form solids, and its carbon graphite, with no barrier": [0, 0, 0.011, 0, 0.66, 1.7, 10], "still_changing_in_the_last_cycle": "175 °C", "C left in broken ligands by its first dose": [14, 14, 14, 14, 15, 14, 15], "at_400_°C_where_the_cycles_give_no_growth": {"left_on_each_nm2": {"Si*": 16, "CHCC*": 3.7, "C2*": 1.9}, "most_limiting_step": "Co(iPr-dad)2* → Co(iPr-dad)* + iPr-dad*, in the dose and purge of Co(iPr-dad)2. Its barrier on the bare face is 0.00 eV. Made ten times faster both ways, it raises the growth a few cycles later from 0.00023 to 0.00042, the most of 21 tried that pile up no residue. Over the last 20 of 200 more cycles the mean growth is 0.00022 with that haste, and 0.00012 without."}}, "optB88-vdW": {"outcomes": {"50 to 100 °C": "no growth of CoSi, with solid Si3N4 favoured", "125 to 150 °C": "no growth of CoSi, with solid C favoured", "175 to 425 °C": "no growth of CoSi, with solid SiC favoured", "450 °C": "self-limited growth, off the film's composition, with solid SiC favoured", "475 °C": "growth, off the film's composition, with solid SiC favoured; the deposit rises steeply with a longer dose of Co(iPr-dad)2, to several layers", "500 to 550 °C": "growth, off the film's composition, with solid C favoured; the deposit rises steeply with a longer dose of Co(iPr-dad)2, to several layers", "575 to 600 °C": "self-limited growth, off the film's composition, with solid SiC favoured", "625 to 650 °C": "no growth of CoSi, with solid SiC favoured"}, "°C": [100, 150, 200, 250, 300, 350, 400], "Co in a cycle": [0, 0, 0, 0, 0, 0.013, 0.05], "Si in a cycle": [0, 0, 0, 0, 0.0089, 0.027, 0.1], "Co from the precursor alone, with no sink for its carbon": [0.015, 0.029, 0, 0, 0, 0, 0.013], "Co from the precursor alone, if its residues can form solids, and its carbon graphite, with no barrier": [0.015, 0.029, 0, 0.0064, 0.5, 1.6, 4.6], "where_the_layer_swings_from_cycle_to_cycle_so_that_the_last_ones'_mean_is_given": "475 to 500 °C", "C left in broken ligands by its first dose": [14, 14, 13, 16, 16, 16, 16], "at_400_°C_where_the_cycles_give_no_growth": {"left_on_each_nm2": {"Si*": 16, "CHCC*": 4.9, "C2*": 0.4}, "most_limiting_step": "CH3CH(CH3)NCCHNC(CH3)CH3* → CH3CH(CH3)NCCHNC(CH3)CH3(g), in the dose and purge of Co(iPr-dad)2. Its barrier on the bare face is 3.55 eV. Made ten times faster both ways, it raises the growth a few cycles later from 0.05 to 0.14, the most of 36 tried that pile up no residue. Over the last 20 of 200 more cycles the mean growth is 0.14 with that haste, and 0.05 without."}}, "RPBE": {"outcomes": {"50 to 650 °C": "no growth of CoSi"}, "°C": [100, 150, 200, 250, 300, 350, 400], "Co in a cycle": [0, 0, 0, 0, 0, 0, 0], "Si in a cycle": [0, 0, 0, 0, 0, 0, 0], "Co from the precursor alone, with no sink for its carbon": [0, 0, 0, 0, 0, 0, 0], "Co from the precursor alone, if its residues can form solids, and its carbon graphite, with no barrier": [0, 0, 0, 0, 0, 0, 0], "C left in broken ligands by its first dose": [0, 0, 0, 0, 0, 0, 0], "at_400_°C_where_the_cycles_give_no_growth": {"left_on_each_nm2": {"Si*": 15}}}, "rev-vdW-DF2, if every adsorbate crowds every other": {"50 to 75 °C": "no growth of CoSi, with solid Si3N4 favoured", "100 °C": "no growth of CoSi", "125 to 150 °C": "no growth of CoSi, with solid C favoured", "175 to 650 °C": "no growth of CoSi"}, "rev-vdW-DF2, if a metal atom can join or leave the film with one halogen, as at a kink": {"50 to 100 °C": "no growth of CoSi, with solid Si3N4 favoured", "125 °C": "no growth of CoSi, with solid C favoured", "150 to 650 °C": "no growth of CoSi, with solid SiC favoured"}}, "one_simulated_cycle": {"about": "Cycle 100 of rev-vdW-DF2's simulation at 400 °C, on each nm². Only the largest amounts are given.", "doses": [{"dose": "Co(iPr-dad)2", "gases_given_off_less_taken_up": {}, "left_after_its_purge": {"Si*": 16, "CHCC*": 4.6, "C2*": 0.95}, "change_in_solids": {}}, {"dose": "SiH3Cl", "gases_given_off_less_taken_up": {}, "left_after_its_purge": {"Si*": 16, "CHCC*": 4.6, "C2*": 0.96}, "change_in_solids": {}}]}, "simulated_window_up_to_400_°C": {"rev-vdW-DF2": "none", "r²SCAN+rVV10": "none", "optB88-vdW": "none", "RPBE": "none", "agreement": "No functional has one.", "rev-vdW-DF2, if every adsorbate crowds every other": "none", "rev-vdW-DF2, if a metal atom can join or leave the film with one halogen, as at a kink": "none"}}